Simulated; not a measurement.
{"formula": "GaMo4S8", "space_group": "F-43m", "property": "relaxed structure and ground state", "method": {"name": "BLYP", "program": "dft", "in_general": "The crystal is relaxed with density functional theory in a plane-wave PAW code, using BLYP, a GGA functional, with spin. DFT starts from a learned potential's guess (PET-MAD or PET-OMat) where that lies near the starting structure, and from the starting structure too where the guess goes far. A few collinear magnetic orders are tried wherever a moment survives, and the relaxation keeps the starting symmetry unless such an order lowers it. All this is at 0 K, for perfectly ordered crystals, without zero-point energy, spin–orbit coupling, a Hubbard U or long-range dispersion forces.", "caveats": ["The ground state's runs didn't search the filling of the open d or f shell, so a state of lower energy, perhaps with a gap, may have been missed."]}, "structure": {"cell": {"a": 10.032}, "sites": [["Ga", "4a", 0, 0, 0], ["Mo", "16e", 0.3983, 0.3983, 0.3983], ["S", "16e", 0.1354, 0.1354, 0.1354], ["S", "16e", 0.6314, 0.6314, 0.6314]], "relaxed_in": "BLYP", "starting_structure": "a measured one from the Crystallography Open Database", "before_relaxation": {"space_group": "F-43m", "cell": {"a": 9.74}, "sites": [["Ga", "4a", 0, 0, 0], ["Mo", "16e", 0.3974, 0.3974, 0.3974], ["S", "16e", 0.135, 0.135, 0.135], ["S", "16e", 0.6343, 0.6343, 0.6343]]}}, "values": {"volume_Å3_per_atom": 19.42, "density_g_per_cm3": 4.67, "formation_energy_eV_per_atom": -0.766, "band_gap_eV": 0.0, "magnetic_order": "ferromagnetic", "net_spin_moment_μB_per_formula_unit": 1.0, "largest_atomic_spin_moment_μB": 0.17}, "measured": ["Measured at an unlisted temperature: a = 9.740 Å (Journal of Solid State Chemistry, 1984; COD 1008242). The relaxed volume is 9.3% larger. In the measured cell, the relaxed fractional coordinates put every atom within 0.05 Å of its measured place."], "notes_on_the_results": {"notes": ["Relaxed GaMo₄S₈: space group F-43m, 13 atoms in the primitive cell, 19.42 Å³ per atom, 4.67 g/cm³", "Neighbours: Ga has 4 S at 2.35 Å [GaS₄ tetrahedron]. Mo has 6 S (3 at 2.38 and 3 at 2.68 Å) and 3 Mo at 2.89 Å [MoS₆ octahedron, uneven bonds, angles 75 to 103°]. S1 has 1 Ga at 2.35 Å and 3 Mo at 2.68 Å. S2 has 3 Mo at 2.38 Å.", "Formation energy: −0.766 eV per atom, from α-Ga (space group Cmce), bcc Mo (space group Im-3m) and orthorhombic S₈ (space group Fddd).", "Magnetism: undecided, since a rougher run with opposed spins, which are slight within the atomic spheres, ended near or below parallel spins and wasn't followed up. The results here are for the lowest of the other states, which is ferromagnetic, with a net moment of 1.00 μB per formula unit (μ₀M = 0.046 T). The moments within atomic spheres, whose radii are about 0.4 of each atom's shortest bond and so grow with it, are Mo 0.17 μB.", "No state is clearly lower than this one, of those found from 21 collinear starts. With the full k-points, and relaxed only where that promised a gain, the best other state, which has no moments, lies 8.9 meV per Mo higher. One rougher run, whose opposed spins are slight within the atomic spheres, ended 1.6 meV per Mo above parallel spins, and isn't counted among the other states. So their lead may be smaller, and none is counted.", "The starting symmetry leaves electrons in a partly filled degenerate level, so strains that split it were tried too, and led to this state.", "That distortion strains the crystal by up to 0.3% and shifts atoms by up to 0.03 Å, which is averaged out in the structure above. Before that averaging, Mo has 6 S (3 at 2.37 to 2.38 and 3 at 2.67 to 2.70 Å).", "Band gap (BLYP): none, so it is a metal. Its Fermi level lies about 0.2 eV below a gap of about 0.8 eV, with 1 hole between them for every 13 atoms. The density of states at the Fermi level, averaged over about 0.1 eV, is 0.55 per eV per atom. Its spin polarisation is 74%, in favour of the minority spin. It is a half-metal: the majority spin has a gap of 1.03 eV, with the Fermi level 0.10 eV above the gap's lower edge. But the average reaches an edge of that gap, so the polarisation isn't a half-metal's 100% in the other spin, and the crystal may only be near one."]}, "run_times": {"this_calculation": ["BLYP single point, 25 runs: from 4 s (13 atoms, 5×5×5 k-mesh, light settings) to 22 s (26 atoms, 64 k-points, spin-polarised, light settings) on 4 vCPUs (AMD EPYC), summing to 5.0 min.", "BLYP single point, 2 runs (26 atoms, 64 k-points, spin-polarised, light settings): 11 to 30 s each on 16 vCPUs (AMD EPYC).", "BLYP relaxation, 4 runs (13 atoms, spin-polarised): from 10 s (7×7×7 k-mesh, 2 steps) to 16 s (144 k-points, 5 steps) on 16 vCPUs, summing to 54 s.", "BLYP single point with band energies, 2 runs (13 atoms, 7×7×7 k-mesh, spin-polarised): 21 s (bands at 106 k-points) and 35 s (bands at 17 k-points) on 16 vCPUs.", "Together these used 60 vCPU-minutes."]}}